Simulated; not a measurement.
{"formula": "Ru2VGe", "space_group": "P4/mmm", "property": "magnetic ordering temperature, exchange couplings and magnons", "method": {"name": "r²SCAN linear response, with a classical Monte Carlo", "program": "The DFT code and UppASD 6.0.2"}, "notes": ["The spins are turned slightly, with all the electrons free to relax, and the energy is mapped on E = −Σ J e·e over pairs of unit vectors, so a positive J favours parallel spins.", "The Curie–Weiss temperature is much rougher than an ordering temperature, and can have the wrong sign where couplings compete.", "A coupling's neighbours are the number of such pairs that an atom of its first site has, on average.", "The remaining notes are on the crystal's structure and ground state.", "r²SCAN can give a metal moments that are too large, or that the real one lacks, and can choose the wrong order."], "caution": "Some of these results are doubtful; see the notes after them.", "values": {"neel_temperature_K": 99, "mean_field_temperature_K": 128, "curie_weiss_temperature_K": 34, "model_keeps_the_order": true, "magnon_bandwidth_meV": 117, "fastest_magnon_speed_km_per_s": null, "mean_spins_with_what_they_induce_μB": {"V": 0.96}, "chief_couplings": [{"pair": "V–V", "distance_Å": 3.02, "neighbours": 2, "spins": "parallel", "J_meV": 7.3}, {"pair": "V–V", "distance_Å": 4.22, "neighbours": 4, "spins": "opposed", "J_meV": -2.22}, {"pair": "V–V", "distance_Å": 5.19, "neighbours": 8, "spins": "opposed", "J_meV": -0.4}, {"pair": "V–V", "distance_Å": 5.96, "neighbours": 4, "spins": "parallel", "J_meV": 1.33}, {"pair": "V–V", "distance_Å": 6.04, "neighbours": 2, "spins": "parallel", "J_meV": 1.08}, {"pair": "V–V", "distance_Å": 6.69, "neighbours": 8, "spins": "parallel", "J_meV": -0.58}]}, "structure": {"cell": {"a": 4.217, "c": 3.021}, "sites": [["Ru", "2e", 0, 0.5, 0.5], ["V", "1a", 0, 0, 0], ["Ge", "1c", 0.5, 0.5, 0]], "relaxed_in": "r²SCAN", "starting_structure": "a calculated one from the Open Quantum Materials Database"}, "ground_state": {"method": "r²SCAN", "program": "dft", "energy_above_hull_meV_per_atom": 77, "magnetic_order": "antiferromagnetic"}, "notes_on_the_results": {"notes": ["In this calculation it is a metal.", "All of one atom's couplings add up to: V +33.0 meV. In such a sum each counts as positive where it favours this order. The model fades them out between 12 and 24 Å, and each sum is of the faded ones, though the chief couplings are given whole. In the model, parallel spins lie 12 meV per spin above this order, with the structure held.", "In the model this order is stable against every small turn, so no spiral, canting or other order lies lower.", "Moments this small change their size as they turn, which the model leaves out, so the temperatures may be wrong by a factor of two or more.", "The magnons are from linear spin-wave theory without anisotropy. The long waves' speed in the slowest direction couldn't be settled. The higher magnons would be broadened by the electrons' spin flips. The model holds these small moments at a fixed size, so its magnons may be far off.", "The response is on a k-mesh of 864 points, with a smearing of 0.1 eV.", "A metal's distant couplings converge slowly. In our test on 142 metals of up to 16 atoms, by the force theorem, a k-mesh 1.5 times as fine, with the couplings faded out by 36 Å, changed the mean-field temperature by a median 1%. It changed those stiffnesses and magnon speeds that we would give as values by a median 3%, and one in ten by over 14%, and it reversed the order's stability against small turns in 9 of the metals.", "With all its spins parallel, the crystal lies 4.3 meV per spin above this order in r²SCAN, which is far less than in the model. The long magnons' speed rests on that energy, so the model's, 21 km/s, isn't given as a value.", "The remaining notes are on the crystal's structure and ground state.", "The crystal lies 77 meV per atom above another structure of this formula, one from the Materials Project in space group Fm-3m."]}, "run_times": {"this_property": ["r²SCAN single point (8 atoms, 160 k-points, spin-polarised, light settings): 6 s on 4 vCPUs (AMD EPYC).", "r²SCAN single point with exchange couplings (8 atoms, 864 k-points, spin-polarised): 6.2 min on 8 vCPUs (Intel Xeon).", "UppASD, classical Heisenberg Monte Carlo temperature scan with the model's ground state and spin waves (2 spins and 1,058 couplings per cell, supercells of some thousands of spins): 7.9 min on 2 vCPUs (AMD EPYC).", "Together these used 66 vCPU-minutes."]}}